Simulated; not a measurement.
{"formula": "Cd5TeS4", "space_group": "R3m", "property": "Seebeck coefficient against doping and temperature", "of": {"carriers": "electrons"}, "method": {"name": "Boltzmann equation at a constant relaxation time, on r²SCAN's bands with spin–orbit coupling and without rVV10", "program": "The DFT code and BoltzTraP2 26.3.1", "known_error": "In our tests on six undoped semimetals at 300 K, it had the wrong sign in four, and missed the measured coefficients by 9 to 177 μV/K. In later tests with the DFT code on ScAs and WSi₂, whose bands overlap by over 1 eV, it had the right signs, and missed their small coefficients by up to 7 μV/K. In our tests on 18 doped crystals with gaps under 1 eV in r²SCAN, it missed 76 measured coefficients by 24 μV/K in the median, and nine in ten by under 100. Our checks add no k-points between the lines that a note describes, so a value can occasionally be off by several times what they show, above all where many bands cross near an edge, as in a supercell."}, "notes": ["The undoped values hang on the gap, and the coefficient above all on the assumption that electrons and holes have the same relaxation time.", "Each mass is that of one parabolic band with as many electrons and the same conductivity or Seebeck coefficient. Those are of the electrons alone, and count the undoped crystal's own among them.", "The values without an axis are for grains of all orientations side by side.", "While one sign of carrier conducts, the coefficient depends on how the relaxation time changes with energy, and not on its length. The second set of values has scattering in proportion to the density of states, which in doped crystals missed measurements by more, nearly always falling short, and sometimes had the wrong sign.", "Doping only moves the Fermi level in the static crystal's bands, which is crude at 10²¹ per cm³. Phonon drag and polarons are left out, and whether the crystal can be so doped or so heated isn't calculated.", "The remaining notes are on the crystal's structure and ground state.", "With spin–orbit coupling a gap in r²SCAN+rVV10 is usually too narrow, so it needn't be nearer the real one than the gap without."], "caution": "Some of these results are doubtful; see the notes after them.", "values": {"net_doping_per_cm3": [1e+18, 1e+19, 1e+20, 1e+21], "seebeck_coefficient_microvolt_per_K": {"300 K": [-46, -87, -26, null], "600 K": [-53, -96, -51, null], "900 K": [-62, -88, -74, null]}, "seebeck_coefficient_with_scattering_by_density_of_states_microvolt_per_K": {"300 K": [null, -49, -7, null], "600 K": [-83, -75, -16, null], "900 K": [-84, -80, -27, null]}, "seebeck_coefficient_by_axis_microvolt_per_K": {"a": {"300 K": [-11, -82, -27, null], "600 K": [-14, -75, -54, null], "900 K": [-25, -60, -78, null]}, "c": {"300 K": [-166, -98, -24, null], "600 K": [-181, -149, -43, null], "900 K": [-183, -164, -63, null]}}, "conductivity_over_relaxation_time_1e18_per_ohm_m_s": {"300 K": [0.7, 1.6, 11, null], "600 K": [1.7, 2.2, 11, null], "900 K": [2.8, 3.1, 11, null]}, "conductivity_over_relaxation_time_by_axis_1e18_per_ohm_m_s": {"a": {"300 K": [0.82, 1.7, 11, null], "600 K": [1.9, 2.3, 11, null], "900 K": [3.2, 3.4, 11, null]}, "c": {"300 K": [0.47, 1.5, 11, null], "600 K": [1.2, 1.9, 11, null], "900 K": [2.0, 2.6, 9.9, null]}}, "undoped_seebeck_coefficient_microvolt_per_K": {"300 K": -22, "600 K": -45, "900 K": -59}, "undoped_seebeck_coefficient_with_scattering_by_density_of_states_microvolt_per_K": {"300 K": null, "600 K": -83, "900 K": -84}, "undoped_seebeck_coefficient_by_axis_microvolt_per_K": {"a": {"300 K": 16, "600 K": -5, "900 K": -20}, "c": {"300 K": -174, "600 K": -185, "900 K": -185}}, "undoped_conductivity_over_relaxation_time_1e18_per_ohm_m_s": {"300 K": 0.67, "600 K": 1.6, "900 K": 2.8}, "undoped_conductivity_over_relaxation_time_by_axis_1e18_per_ohm_m_s": {"a": {"300 K": 0.8, "600 K": 1.9, "900 K": 3.2}, "c": {"300 K": 0.4, "600 K": 1.1, "900 K": 1.9}}, "undoped_carriers_of_each_sign_per_cm3": {"300 K": 2.5e+18, "600 K": 7.5e+18, "900 K": 1.5e+19}, "fermi_level_above_the_conduction_band_bottom_eV": {"300 K": [0.04, 0.11, 0.41, null], "600 K": [0.07, 0.11, 0.4, null], "900 K": [0.09, 0.12, 0.39, null]}, "conductivity_mass_in_electron_masses": {"300 K": [0.16, 0.18, 0.25, null], "600 K": [0.18, 0.19, 0.26, null], "900 K": [0.21, 0.21, 0.27, null]}, "seebeck_mass_in_electron_masses": {"300 K": [0.14, 0.15, 0.19, null], "600 K": [0.16, 0.16, 0.18, null], "900 K": [0.17, 0.17, 0.19, null]}, "highest_power_factor_over_relaxation_time_1e10_W_per_m_K2_s": {"300 K": 1.3, "600 K": 3.6, "900 K": 6.2}, "doping_at_that_power_factor_per_cm3": {"300 K": 1e+19, "600 K": 4e+19, "900 K": 6e+19}, "seebeck_coefficient_at_that_power_factor_microvolt_per_K": {"300 K": -77, "600 K": -85, "900 K": -91}, "with_a_coefficient_of_at_least_100_microvolt_per_K": {"highest_power_factor_over_relaxation_time_1e10_W_per_m_K2_s": {"600 K": 3.3, "900 K": 6.0}, "doping_at_that_power_factor_per_cm3": {"600 K": 2e+19, "900 K": 5e+19}, "seebeck_coefficient_at_that_power_factor_microvolt_per_K": {"600 K": -100, "900 K": -100}}, "gap_of_these_bands_eV": 0.0}, "structure": {"cell": {"a": 4.226, "c": 51.896}, "sites": [["Cd", "3a", 0, 0, 0], ["Cd", "3a", 0, 0, 0.1909], ["Cd", "3a", 0, 0, 0.3966], ["Cd", "3a", 0, 0, 0.5883], ["Cd", "3a", 0, 0, 0.7938], ["Te", "3a", 0, 0, 0.6425], ["S", "3a", 0, 0, 0.0485], ["S", "3a", 0, 0, 0.2399], ["S", "3a", 0, 0, 0.4456], ["S", "3a", 0, 0, 0.8427]], "relaxed_in": "r²SCAN+rVV10", "starting_structure": "a calculated one from the Alexandria database"}, "ground_state": {"method": "r²SCAN+rVV10", "program": "dft", "energy_above_hull_meV_per_atom": 33, "magnetic_order": "none"}, "notes_on_the_results": {"notes": ["The undoped crystal's own electrons and holes change the coefficient by 10 μV/K or more up to 10¹⁸ per cm³ at 300 K, up to 10¹⁹ at 600 K and up to 10¹⁹ at 900 K, and the second set's often at heavier doping and lower temperature too. Those values hang on the gap, and on giving electrons and holes the same relaxation time. r²SCAN can close a real gap. HSE06 gives these bands a gap of 0.31 eV.", "The bands have next to no gap or overlap, against a gap of 0.21 eV without spin–orbit coupling. A narrow gap or an overlap can change much with the method, and these results with it.", "The sums count the calculated bands' states within 1.2 eV of the band edges, with BoltzTraP2's limit on the Fermi function's argument (fd._FD_XMAX) set to 60. For the second set, our script finds the mean squared velocity at each energy in bins of 0.005 meV, on up to eight randomly shifted k-meshes.", "BoltzTraP2 interpolated the bands from 268 k-points that symmetry leaves distinct, and misses further points near the edges by about 2 meV. The crystal's lattice planes lie up to 17.3 Å apart, so each k-point near a band edge was put on a line of 16 across the zone, at right angles to those planes. As a check, the sums were repeated with lines of half as many, and with a Fourier series that is smoother from one line to the next, and on a coarser mesh of the interpolated bands, each time with other random shifts. That changes the given tables of Seebeck coefficients and conductivities by 4% or less, with a coefficient's size taken as at least 86 μV/K and at most 500. Any that it changes by over 5%, or doesn't give, is null, as is an axis's coefficient wherever its conductivity is. So is any mass or power factor that rests on one, or itself changes by over 10%, or whose best doping isn't settled.", "A Seebeck coefficient is also null where the Fermi level would lie over 0.5 eV beyond the gap, which wasn't calculated.", "The highest power factor is sought among the dopings of 10¹⁷ to 10²¹ per cm³ that give the coefficient the carriers' own sign, and leave the Fermi level within 0.5 eV of the gap. At 300, 600 and 900 K its coefficient is under 100 μV/K in size, so the carriers' own conduction of heat would leave a poor thermoelectric.", "The remaining notes are on the crystal's structure and ground state.", "Another structure of this formula, one from the Materials Project in space group I-4m2, lies 10 meV per atom below the crystal.", "In r²SCAN+rVV10, a gap as narrow as this crystal's is often half the real one, or less."]}, "run_times": {"this_property": ["r²SCAN single point, 2 runs (10 atoms): 9 s (49 k-points) and 15 s (169 k-points) on 4 vCPUs (AMD EPYC).", "r²SCAN single point with band energies, 2 runs (10 atoms, 121 k-points): 14 s (bands at 3 k-points) and 29 s (bands at 60 k-points) on 4 vCPUs (AMD EPYC).", "r²SCAN+SOC single point with band energies, 4 runs (10 atoms, 100 k-points): from 13 s (bands at 3 k-points) to 40 s (bands at 21 k-points) on 16 vCPUs (Intel Xeon), summing to 1.8 min.", "r²SCAN+SOC single point with band energies (10 atoms, 100 k-points, bands at 217 k-points): 75 s on 16 vCPUs (Intel Xeon).", "BoltzTraP2, band interpolation and Boltzmann transport, 4 runs (10 atoms, 8 bands): from 11 s to 18 s (both of those: 268 irreducible k-points) on 4 vCPUs (AMD EPYC), summing to 59 s.", "Together these used 57 vCPU-minutes."]}}